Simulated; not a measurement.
{"fragment": "Ni(cyclo[CCHCHCHCH])(NO)", "formula": "NiC5H4NO", "face": "NiSi₂(111)", "about": "Part of a network of reactions for the thermal atomic layer deposition of NiSi2 on itself. The slab was cut from the crystal at rev-vdW-DF2's lattice (a = 5.437 Å), and is 10.9 Å thick, with its lowest 50% of atoms held and Si outermost. In rev-vdW-DF2 it had the lowest surface energy of 18 endings of 9 low-index faces that aren't polar, each in its smallest cell, at chemical potentials midway between those of the film's equilibria with its two neighbouring solids. In rev-vdW-DF2's tests of this slab with Cl, CO and an adatom, a finer k-mesh than the energies' moved an energy of adsorption by up to 0.02 eV (2.5%), a wider cell (where the site was the same) by 0.009 eV (1.1%), and more held layers by 0.01 eV (1.2%), where the percentages are of those energies' mean size.", "method": "Plane-wave PAW DFT. rev-vdW-DF2 made the structures and vibrations, from starts that learned potentials proposed, and r²SCAN+rVV10, optB88-vdW and RPBE are single points on those structures. optB88-vdW is close kin to rev-vdW-DF2, so their agreement shows little, and RPBE has no dispersion, so it binds large fragments too weakly. A star marks what is adsorbed. Each fragment is alone in its cell on a clean face, where a film that grows is crowded and rough. Energies are electronic, with no zero-point energy unless they say so. The slab is Ni36Si72, with its lowest 54 atoms held, in a cell of 1.15 nm² by 30 Å, with a dipole correction. Its k-mesh is 2×2 shifted for structures and 3×3 shifted for energies, which are extrapolated from a Gaussian smearing of 0.2 eV. Each energy had a search for lower electronic states. rev-vdW-DF2's also tested for a magnet, and the other methods have spin only where it found one. Free molecules and solids were relaxed in rev-vdW-DF2 too, in cells and meshes of their own, and each method has one cutoff for them and the slab. Atoms count as bonded within 1.22 times the sum of their covalent radii plus 0.1 Å, and hollows of different stacking aren't told apart. Wavenumbers are with the slab held still, so by the reduced mass the stretch of a bond to one of its atoms is too low, by up to about half where that atom is much the lighter.", "search": "The learned potential PET-MAD relaxed 112 starts, which were made by docking it at random sites. It then tried 96 changes to the lowest. Another learned potential relaxed 144 more starts. DFT relaxed 5 of the proposed structures.", "known_errors": ["Against 9 binding energies of H, O and small molecules on Ru, Rh and Ir, derived from measurements, the mean absolute error was 0.33 eV (29% of the mean size) in rev-vdW-DF2, 0.49 (43%) in r²SCAN+rVV10, 0.33 (29%) in optB88-vdW and 0.29 (25%) in RPBE. In rev-vdW-DF2, all of them were too strong. RPBE's error is mostly that of NH₃ and two alkanes, which it binds too weakly or not at all. In rev-vdW-DF2, 7 differences between them of over 0.2 eV (0.61 on average) were 25% off, and 100% had the right sign. So rev-vdW-DF2 missed our pass mark (0.2 eV and 25%, with differences under 50% off and 85% right in sign). Trends between faces are barely tested. No measured case had a halogen, a precursor or a large ligand, or was on Mo or a compound.", "In all 26 whole reactions that were checked against tabulated enthalpies (of metal halides, carbonyls and RuO₄), all four methods put the way from the gaseous precursor to the film too far uphill, by a mean 1.6 to 1.9 eV a molecule (47% to 57% of the mean size). Their spread doesn't show this error, and how it's shared among the steps is unknown.", "A random 75 early fragments were searched again, about three times as hard and from another seed. In rev-vdW-DF2 that found a state over 0.1 eV lower (3% of a mean formation energy) in 6 of them, by at most 0.8 eV. The larger ones among them had had about 50 to 65 starts on PET-MAD, where later ones have 112."], "first_starts_that_became_something_else_on_PET-MAD": {"Ni(cyclo[C(NO)CHCHCHCH])*": 9, "Ni(NO)* + cyclo[CCHCHCHCH]*": 2, "Ni(CHCHCHCCH)(NO)*": 1, "Ni(cyclo[CCHCHCHCH])* + NO*": 1}, "formation_energy_eV": {"reaction": "Ni(solid) + 5 CH4(g) + NH3(g) + H2O(g) → Ni(cyclo[CCHCHCHCH])(NO)* + 10.5 H2(g)", "rev-vdW-DF2": 7.67, "r²SCAN+rVV10": 8.59, "optB88-vdW": 7.44, "RPBE": 9.49, "range": "2.05 eV, 25% of their mean size (1.15 eV without RPBE)", "signs": "agree"}, "in_rev-vdW-DF2": {"bonded": "Ni to 1 Ni and 2 Si; C to 1 Si; N to 1 Si; O to 1 Si", "bonds_to_the_slab_Å": {"Ni1–Si(s)": [2.31, 2.67], "Ni1–Ni(s)": [2.49], "C2–Si(s)": [1.87], "N11–Si(s)": [1.8], "O12–Si(s)": [1.75]}, "own_bonds_Å": {"Ni1–C2": 2.12, "Ni1–C3": 2.19, "C2–C3": 1.44, "Ni1–C5": 2.23, "C3–C5": 1.42, "Ni1–C7": 2.19, "C5–C7": 1.42, "Ni1–C9": 2.1, "C2–C9": 1.45, "C7–C9": 1.43, "Ni1–N11": 1.91, "N11–O12": 1.43}, "bader_charge_e": -2.24, "bader_charges_e": {"Ni1": 0.41, "C2": -0.76, "C3": -0.1, "C5": -0.06, "C7": -0.09, "C9": -0.12, "N11": -0.84, "O12": -0.93}, "work_function_eV": {"clean": 4.74, "with_it": 4.55}, "d_band_centre_of_the_bonded_atoms_when_clean_eV": -2.67, "largest_move_of_a_slab_atom_Å": 0.31, "poses_and_their_eV_above_it_on_the_structures_mesh": [["Ni to 1 Ni and 2 Si; C to 1 Si; N to 1 Si; O to 1 Si", 0.0], ["Ni to 1 Ni and 1 Si; C to 1 Si; N to 1 Si; O to 1 Si", 0.21], ["Ni to 1 Si; C to 1 Si; N to 1 Ni and 1 Si; O to 1 Si", 0.29], ["Ni to 1 Ni and 2 Si; C to 1 Si; N to 1 Si", 0.31], ["Ni to 1 Ni and 2 Si; C to 1 Si", 0.47]], "structure_Å": "Ni1 0.00 0.00 1.62; C2 -1.88 -0.96 1.81; C3 -1.95 0.26 2.58; H4 -2.61 1.10 2.37; C5 -0.98 0.20 3.61; H6 -0.76 1.00 4.32; C7 -0.29 -1.04 3.52; H8 0.49 -1.39 4.19; C9 -0.83 -1.75 2.41; H10 -0.53 -2.75 2.09; N11 0.73 1.76 1.59; O12 2.15 1.96 1.61; Ni(s) -0.50 0.02 -0.82; Si(s) 1.38 -1.08 0.11; Si(s) -0.25 2.22 0.15; Si(s) -2.45 -1.14 0.04; Si(s) 3.08 2.17 0.15"}, "run_times": ["a search for a fragment's poses with the learned potential PET-MAD (120 atoms): 1,453 s on 16 vCPUs (AMD EPYC).", "relaxations with a learned potential, and not DFT (120 atoms): 36 s on one shared H100.", "rev-vdW-DF2 relaxation of a slab, 6 runs (108 to 120 atoms): 33 to 486 s each on 16 vCPUs (AMD EPYC).", "rev-vdW-DF2 single point on a slab, with a search for lower electronic states, 3 runs (108 to 120 atoms): 26 to 461 s each on 16 vCPUs (AMD EPYC).", "r²SCAN+rVV10 single point on a slab, with a search for lower electronic states, 2 runs (108 to 120 atoms): 154 to 334 s each on 16 vCPUs (AMD EPYC).", "optB88-vdW single point on a slab, with a search for lower electronic states, 2 runs (108 to 120 atoms): 47 to 92 s each on 16 vCPUs (AMD EPYC).", "RPBE single point on a slab, with a search for lower electronic states, 2 runs (108 to 120 atoms): 34 to 74 s each on 16 vCPUs (AMD EPYC).", "rev-vdW-DF2 force constants of an adsorbate by finite differences in the DFT code, 2 runs (120 atoms): 811 to 950 s each on 16 vCPUs (AMD EPYC)."]}